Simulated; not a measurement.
{"conductor": "Mo (bcc)", "boundary": "Σ13 (431)[-111] symmetric tilt boundary", "disorientation_deg": 27.8, "guest": "Ru", "series": ["The resistance that guests add to the Σ13 (431)[-111] symmetric tilt boundary of Mo (bcc)", "The resistance that Ru adds to conductors' grain boundaries"], "method": "Landauer transmission at zero bias between two semi-infinite perfect crystals, from plane-wave PAW DFT in our DFT code, in r²SCAN, PBEsol and LAK (the meta-GGA of Lebeda, Aschebrock and Kümmel), all on one structure. The junction's potential comes from a slab of 78 atoms, with about 15 Å or more of each crystal, k-points that span 38 Å or more, a Gaussian smearing of 0.1 eV and no search for lower electronic states. Each crystal's potential comes from a bulk run of its own. The plane waves fade out smoothly around 450 eV in r²SCAN, 360 eV in PBEsol and 570 eV in LAK. The conductance per area, G, is averaged over the electrons' energies at 300 K, with the atoms at rest, and is summed over 1,093 inequivalent k-points in r²SCAN, which the program refined. With G₁ and G₂ the perfect crystals' ballistic conductances, the specific resistance is 1/G − (1/G₁ + 1/G₂)/2, a formula that takes the arriving electrons' directions to be randomised. 1 fΩ m² is 10⁻¹⁵ Ω m². Those sizes and methods are of the cell with 3.95 guests per nm². The clean boundary has the same cutoffs, in its own repeat.", "structure_found_by": "The clean boundary is flat, ordered and at 0 K. 2,399 trials on interatomic potentials, ranked by the learned potential PET-MAD, proposed its forms. r²SCAN relaxed the best in a periodic bicrystal, whose boundaries are about 13 Å apart, and this is the lowest that ended soundly, or the simplest that ties with it. It was then set between two perfect crystals at r²SCAN's lattice, which were held at the offset of that bicrystal's grains, and r²SCAN relaxed the 19 Å between them again, in a slab with about 7 Å or more of each. At 0.99 guests per nm², a learned potential proposed the guest's sites, r²SCAN relaxed 6 of them, and the lowest sound one was taken. Each denser cell starts from that site in a smaller repeat, with no new search, so it needn't be the lowest form at its coverage, and whether it would form wasn't calculated. Every cell was relaxed as a bicrystal with guests at one of its two boundaries, whose grains could part and slide, and then between perfect crystals as the clean one was. The guests are an ordered array, and not a random one. The dilute guest had no moment over 0.1 μB, so no cell has spin.", "tests": "On 15 ordered grain boundaries in 11 conductors, 25 Å of each crystal in the slab changed the resistance by at most 0.5%. Relaxing a region about 10 Å thicker around each of those boundaries changed its resistance by at most 2%. As a second code, SIESTA with TBtrans repeated 200 of our smaller ordered boundaries in PBEsol, on the same structures and by the same formula. Of those, 95 had a guest, and 183 were drawn at random. It gave no result on 2 more. Our DFT code's whole resistance differed from SIESTA's by a median 1.3%, and by at most 20%. In seven null tests, in which the guest was the host's own atom in a shaken supercell, the resistance came within 1.5% of the clean boundary's, and our margin for a real change is twice that. Without the refined run, what the guests add in the main method moved by a median 0.2% of the clean boundary's resistance, and by at most 3%, in 51 cells of 19 cases. A null test at copper's coherent twin was then 3.6% off, so without that run the margin is 7% at a boundary that reflects under a tenth.", "lab_check": "We found no usable measurement of what a known amount of an impurity adds to a boundary's resistance. On elemental metals' clean boundaries this method missed its lab check, as in earlier studies, since real polycrystals resisted up to several times as much.", "the_dilute_site": {"about": "In r²SCAN, PBEsol and RPBE, on r²SCAN's structures, scaled to each method's lattice, at a fixed length and at 0 K. A negative energy favours the boundary over the guest's lowest site in the bulk. In 20 tests, twice the area moved such an energy by about 0.04 eV on average (3 to 6% of the mean size), and by 0.2 eV at most. The lab check above isn't of these energies.", "sort": "in place of Mo", "distance_from_the_boundary's_plane_A": 0.63, "segregation_energy_eV": {"r²SCAN": -0.9, "PBEsol": -0.83, "RPBE": -0.81}}, "by_coverage": [{"guests_per_nm2": 0.99, "guests'_spacing_along_their_rows_and_between_those_A": [10.3, 9.8], "doubts": ["Some of these results are doubtful; see the notes after them."], "results": {"r²SCAN": {"specific_resistance_fOhm_m2": 0.819, "conductance_per_fOhm_m2": 0.6012, "perfect_crystal's_ballistic_conductance_per_fOhm_m2": 1.18, "percent_of_channels_reflected": 49.3, "program's_estimate_of_the_k_sum's_error_in_the_conductance_percent": 0.8}, "PBEsol": {"specific_resistance_fOhm_m2": 0.787, "conductance_per_fOhm_m2": 0.6245, "perfect_crystal's_ballistic_conductance_per_fOhm_m2": 1.23, "percent_of_channels_reflected": 49.1, "program's_estimate_of_the_k_sum's_error_in_the_conductance_percent": 0.8}, "LAK": {"specific_resistance_fOhm_m2": 0.862, "conductance_per_fOhm_m2": 0.575, "perfect_crystal's_ballistic_conductance_per_fOhm_m2": 1.14, "percent_of_channels_reflected": 49.6, "program's_estimate_of_the_k_sum's_error_in_the_conductance_percent": 0.8}}, "clean_boundary's_specific_resistance_fOhm_m2": {"r²SCAN": 0.811, "PBEsol": 0.771, "LAK": 0.863}, "added_resistance_fOhm_m2": {"r²SCAN": 0.009, "PBEsol": 0.016, "LAK": -0.001}, "added_as_percent_of_the_clean": {"r²SCAN": 1, "PBEsol": 2, "LAK": 0}, "agreement": "The change is within our margin of 3% in every method.", "in_r²SCAN": {"guest's_neighbours_within_1.25_times_its_shortest_bonds_A": {"Mo": [2.47, 2.52, 2.66, 2.67, 2.74, 2.76, 2.86, 2.96, 2.97, 3.07]}, "widening_over_the_clean_boundary_A": -0.02, "grains'_slide_from_the_start_A": 0.01, "largest_change_in_a_distance_under_3.5_A_from_the_start_A": 0.02, "guest's_Bader_charge_e": -1.0}, "notes_on_the_results": {"doubts": ["In r²SCAN and PBEsol and LAK this cell or the clean one lacks the second, refined self-consistent run, so their difference is less sure.", "In the transmission's longer slab r²SCAN leaves a force of 0.11 eV/Å on a relaxed atom."]}}, {"guests_per_nm2": 3.95, "guests'_spacing_along_their_rows_and_between_those_A": [2.7, 9.3], "doubts": ["Some of these results are doubtful; see the notes after them."], "results": {"r²SCAN": {"specific_resistance_fOhm_m2": 0.838, "conductance_per_fOhm_m2": 0.594, "perfect_crystal's_ballistic_conductance_per_fOhm_m2": 1.18, "percent_of_channels_reflected": 49.8, "program's_estimate_of_the_k_sum's_error_in_the_conductance_percent": 0.7}, "PBEsol": {"specific_resistance_fOhm_m2": 0.807, "conductance_per_fOhm_m2": 0.6159, "perfect_crystal's_ballistic_conductance_per_fOhm_m2": 1.22, "percent_of_channels_reflected": 49.7, "program's_estimate_of_the_k_sum's_error_in_the_conductance_percent": 0.7}, "LAK": {"specific_resistance_fOhm_m2": 0.883, "conductance_per_fOhm_m2": 0.5672, "perfect_crystal's_ballistic_conductance_per_fOhm_m2": 1.14, "percent_of_channels_reflected": 50.1, "program's_estimate_of_the_k_sum's_error_in_the_conductance_percent": 0.7}}, "clean_boundary's_specific_resistance_fOhm_m2": {"r²SCAN": 0.811, "PBEsol": 0.771, "LAK": 0.863}, "added_resistance_fOhm_m2": {"r²SCAN": 0.027, "PBEsol": 0.036, "LAK": 0.02}, "added_as_percent_of_the_clean": {"r²SCAN": 3, "PBEsol": 5, "LAK": 2}, "agreement": "The change is within our margin of 3% in some of the methods.", "in_r²SCAN": {"guest's_neighbours_within_1.25_times_its_shortest_bonds_A": {"Mo": [2.46, 2.49, 2.62, 2.66, 2.76, 2.87, 2.89, 3.06, 3.08], "Ru": [2.73, 2.73]}, "widening_over_the_clean_boundary_A": -0.11, "grains'_slide_from_the_start_A": 0.11, "largest_change_in_a_distance_under_3.5_A_from_the_start_A": 0.15, "guest's_Bader_charge_e": -0.85}, "notes_on_the_results": {"doubts": ["In r²SCAN and PBEsol and LAK this cell or the clean one lacks the second, refined self-consistent run, so their difference is less sure.", "In the transmission's longer slab r²SCAN leaves a force of 0.12 eV/Å on a relaxed atom."]}}], "the_boundary": {"about": "In r²SCAN, for the clean boundary in the periodic bicrystal. A bond joins atoms within 3.8 Å. An atom is disturbed if its neighbours lie, as a root mean square, over a tenth of the shortest bond from their places in either grain.", "lattice_constants_A": [3.151, 3.151, 3.151], "energy_J_m2": 1.931, "excess_volume_A3_per_A2": 0.25, "repeat's_area_A2": 25.3, "the_boundary's_plane_is": "a glide plane", "disturbed_atoms_per_nm2": 31.6, "net_bonds_missing_per_nm2": 7.9, "shortest_distances_A": {"bicrystal": {"Mo–Mo": 2.49}, "bulk": {"Mo–Mo": 2.73}}}, "structure_at_3.95_guests_per_nm2": {"guest's_place_among_the_atoms_between_counted_from_0": 14, "repeat_in_the_plane_A": [[2.7287, 0.0, 0.0], [0.9096, 9.2756, 0.0]], "lower_crystal": {"fills_the_heights_below_A": 3.214, "vectors_A": [[2.7287, 0.0, 0.0], [0.9096, 9.2756, 0.0], [-0.9096, 2.4973, 0.6179]], "atoms_A": [["Mo", 1.579, 8.2, 6.613]]}, "atoms_between_A": [["Mo", 1.584, 4.985, 3.519], ["Mo", 3.387, 7.485, 4.146], ["Mo", 1.572, 0.699, 4.757], ["Mo", 0.66, 3.193, 5.372], ["Mo", 2.485, 5.694, 5.979], ["Mo", 1.558, 8.205, 6.627], ["Mo", 2.483, 1.414, 7.23], ["Mo", 1.584, 3.912, 7.842], ["Mo", 0.67, 6.421, 8.424], ["Mo", 2.46, 8.941, 9.145], ["Mo", 0.659, 2.099, 9.697], ["Mo", 2.521, 4.646, 10.275], ["Mo", 1.496, 7.055, 10.831], ["Mo", 2.52, 0.402, 11.744], ["Ru", 1.759, 2.947, 11.923], ["Mo", 2.2, 7.477, 13.151], ["Mo", 3.012, 4.928, 13.381], ["Mo", 1.003, 2.313, 14.177], ["Mo", 2.956, 9.201, 14.832], ["Mo", 1.175, 6.626, 15.455], ["Mo", 2.014, 4.166, 15.943], ["Mo", 0.194, 1.676, 16.654], ["Mo", 2.037, 8.442, 17.277], ["Mo", 2.962, 5.933, 17.88], ["Mo", 1.107, 3.453, 18.469], ["Mo", 2.031, 0.951, 19.117], ["Mo", 1.122, 7.722, 19.73], ["Mo", 2.035, 5.226, 20.347], ["Mo", 2.937, 2.739, 20.954], ["Mo", 1.136, 0.242, 21.581]], "upper_crystal": {"fills_the_heights_above_A": 21.888, "vectors_A": [[-2.7287, 0.0, 0.0], [-0.9096, -9.2756, 0.0], [0.9096, -2.4973, 0.6179]], "atoms_A": [["Mo", 2.039, 0.959, 19.108]]}}, "run_times": ["r²SCAN relaxation between two leads, in our DFT code (52 atoms): 11 s on one H200.", "r²SCAN relaxation of a bicrystal and its third vector, in our DFT code, 2 runs (160 atoms): 113 to 368 s each on 32 vCPUs (AMD EPYC 9755, Intel Xeon).", "r²SCAN relaxation between two leads, in our DFT code (208 atoms): 706 s on 32 vCPUs (AMD EPYC 9755).", "r²SCAN transmission in our DFT code (312 atoms): 626 s on one H100.", "PBEsol transmission in our DFT code, 2 runs (78 to 312 atoms): 68 to 518 s each on one H100.", "LAK transmission in our DFT code (312 atoms): 924 s on one H100.", "r²SCAN transmission in our DFT code, 2 runs (78 atoms): 1,288 to 1,476 s each on 32 vCPUs (AMD EPYC 9755).", "LAK transmission in our DFT code, 2 runs (78 atoms): 1,745 to 1,971 s each on 32 vCPUs (AMD EPYC 9755).", "r²SCAN relaxation of a bicrystal and its third vector, in our DFT code, 2 runs (40 atoms): 51 to 101 s each on 16 vCPUs (Intel Xeon, Intel Xeon 6975P-C).", "r²SCAN relaxation between two leads, in our DFT code (52 atoms): 12 s on one H100.", "PBEsol transmission in our DFT code (78 atoms): 1,215 s on 32 vCPUs (AMD EPYC 9755)."]}